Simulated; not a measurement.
{"formula": "K4SnTe2Se2", "space_group": "Pnma", "property": "Mössbauer parameters", "of": {"nucleus": "119Sn"}, "method": {"name": "r²SCAN+rVV10", "program": "dft", "known_error": "In our tests its isomer shifts missed 27 measured ones by 0.12 mm/s on average, and its splittings were typically a quarter off, and too large for tin(II)."}, "notes": ["The parameters are for atoms at rest. Velocities are for the γ ray of 23.87 keV. The splitting has the sign of eQVzz, for the excited level's tabulated quadrupole moment Q of −132 mb (Stone, IAEA, INDC(NDS)-0833, 2021).", "The isomer shift is against CaSnO₃ or SnO₂, from the density at the nucleus by a straight line that is fitted to the measured shifts of 27 sites. How well it ranks similar crystals hasn't been tested.", "Spin–orbit coupling is left out, which can move the gradients at and beside Sn and Te. In our tests it moved some heavy elements' by next to nothing, and Bi's in Bi₂Se₃ by over half.", "The remaining notes are on the crystal's structure and ground state.", "The gap in r²SCAN+rVV10 is typically 20 to 30% too narrow, by our tests.", "With spin–orbit coupling a gap in r²SCAN+rVV10 is usually too narrow, so it needn't be nearer the real one than the gap without."], "caution": "The crystal's structure or ground state is in some doubt; see the notes after the results.", "values": {"sites": {"Sn": {"isomer_shift_mm_per_s": 1.57, "quadrupole_splitting_mm_per_s": 0.61, "Vzz_1e21_V_per_m2": -6.93, "asymmetry": 0.59, "Vzz_axis": "along b"}}}, "structure": {"cell": {"a": 14.754, "b": 10.618, "c": 8.433}, "sites": [["K", "4a", 0, 0, 0], ["K", "4c", 0.0671, 0.25, 0.4777], ["K", "8d", 0.2283, 0.5349, 0.6446], ["Sn", "4c", 0.3389, 0.25, 0.7643], ["Te", "4c", 0.1618, 0.25, 0.877], ["Te", "4c", 0.3325, 0.25, 0.4356], ["Se", "8d", 0.0822, 0.5536, 0.3564]], "relaxed_in": "r²SCAN+rVV10", "starting_structure": "a calculated one from the Materials Project"}, "ground_state": {"method": "r²SCAN+rVV10", "program": "dft", "energy_above_hull_meV_per_atom": 0, "magnetic_order": "none"}, "notes_on_the_results": {"notes": ["By Löwdin's projections, Sn's valence shell holds 1.27 s and 2.28 p electrons, of which the p orbital along the axis of Vzz holds 0.76 electrons, and the two across it 0.76 each on average. These counts move charge from anions to cations, so they compare only between sites with like neighbours, and to about 0.03 electron. In our tests an imbalance of under 0.2 electron followed the gradient poorly. In a few test crystals an s electron was worth about +3.6 mm/s of shift, and a p electron −0.4.", "The remaining notes are on the crystal's structure and ground state.", "The ground state's band edges weren't searched for again with spin–orbit coupling, so its gap with that may be too wide."]}, "run_times": {"this_property": ["r²SCAN+rVV10 single point with electric field gradients (36 atoms, 36 k-points): 41 s on 16 vCPUs (AMD EPYC).", "r²SCAN+rVV10 single point (36 atoms, 36 k-points): 56 s on 16 vCPUs (AMD EPYC).", "Together these used 26 vCPU-minutes."]}}